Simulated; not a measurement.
{"formula": "TlCeBr4", "space_group": "C2/c", "property": "band gap", "method": {"name": "HSE06, without phonons or spin–orbit coupling", "program": "dft", "known_error": "We have no test on such magnets, and in our tests on 44 magnetic insulators of 3d metals HSE06 missed the measured gap by 0.7 eV on average."}, "notes": ["The least direct gap is taken within one spin.", "Spin–orbit coupling, which is left out, may narrow this gap.", "In our tests on 202 insulators with thallium, it took 0.15 eV off the gap in the median, and up to 1.0.", "Coordinates of k are in the reciprocal axes of the conventional cell.", "The remaining notes are on the crystal's structure and ground state.", "r²SCAN+U can choose the wrong magnetic order, or give one to a crystal that really has none."], "caution": "The crystal's structure or ground state is in some doubt; see the notes after the results.", "structure": {"cell": {"a": 9.984, "b": 15.615, "c": 7.391, "beta": 127.32}, "sites": [["Tl", "4e", 0, 0.144, 0.25], ["Ce", "4e", 0, 0.5884, 0.25], ["Br", "8f", 0.1609, 0.2831, 0.6715], ["Br", "8f", 0.2266, 0.465, 0.2327]], "relaxed_in": "r²SCAN+U (U = 1 eV on Ce)", "starting_structure": "a calculated one from the Alexandria database"}, "values": {"band_gap_eV": 4.23, "gap_type": "indirect", "valence_top_at": "zone-boundary point k = (0.5, 0.5, −0.5)", "conduction_bottom_at": "zone-boundary point k = (1, 0, −0.5)", "least_direct_gap_eV": 4.27, "least_direct_gap_at": "zone-boundary point k = (0.5, 0.5, −0.5)", "band_gap_with_spin_orbit_eV": null, "sizes_of_the_largest_moments_within_atomic_spheres_μB": {"Ce": 0.98}}, "ground_state": {"method": "r²SCAN+U", "program": "dft", "energy_above_hull_meV_per_atom": 49, "band_gap_eV": 2.01, "band_gap_with_spin_orbit_eV": 1.98, "magnetic_order": "ferromagnetic", "kind_of_order_is_decided_in_this_method": false}, "notes_on_the_results": {"notes": ["Both edges belong to the majority spin.", "HSE06 with spin–orbit coupling isn't set up here for magnets. The change that the coupling makes in r²SCAN+U would leave a gap of 4.19 eV, but what it does to this partly filled shell there needn't hold in HSE06.", "The remaining notes are on the crystal's structure and ground state.", "The magnetic order is undecided, since the lowest states are too close to rank with confidence."]}, "run_times": {"this_property": ["HSE06 single point with band energies (12 atoms, 3×3×3 k-mesh, bands at 5 k-points, spin-polarised): 8.7 min on 16 vCPUs (Intel Xeon)."]}}